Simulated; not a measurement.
{"formula": "PbCuAsO4", "space_group": "P-1", "property": "relaxed structure and formation energy", "method": {"name": "r²SCAN", "program": "dft", "known_error": "On oxides and halides in our tests, it missed measured formation enthalpies by 0.07 eV per atom and volumes by 1% on average. Its competing phases and elements may have used any of our builds. Put on one zero, their energies agreed within 0.13 meV per atom in nine of ten, but about one magnetic run in fifty ended in another state."}, "notes": ["A learned potential took the relaxation's first steps, and DFT finished it. No distortion of lower symmetry was looked for, except any that an order of spins or orbitals brings, so the crystal may be unstable against one.", "The values with spin–orbit coupling rest on a further run, with no atom moved. All the others leave it out. In our tests on four compounds of Pb, formation energies lay 0.12 eV per atom below measured enthalpies on average without the coupling, and 0.03 below with it.", "The hull is built from a list of measured and predicted phases of these elements, in the same method. Most of those were relaxed by a learned potential and then loosely by DFT, which in a few left the potential's cell as it was.", "In our tests the cohesive energies of 22 transition metals missed by 0.4 eV per atom on average, and a compound carries its elements' errors in proportion.", "Without spin–orbit coupling, which lowers free atoms of Tl, Pb, Bi and Po, the cohesive energy is too high.", "A label such as O1 counts that element's sites, in the structure's order.", "The formation energy is relative to fcc Pb, fcc Cu, black As (not its usual form) and O₂ molecules.", "Our list of phases has no other structure of this formula, so none was compared.", "r²SCAN binds monovalent Cu in oxides too weakly against divalent Cu and the metal, by about 0.1 eV for each Cu atom in our test against measurement. So it makes Cu₂O unstable against CuO and Cu, though the real one is stable.", "r²SCAN puts Cu's and Ag's filled d levels too high, so such a compound's gap is typically 0.8 to 1.5 eV too narrow, and can close.", "With spin–orbit coupling a gap in r²SCAN is usually too narrow, so it needn't be nearer the real one than the gap without."], "structure": {"cell": {"a": 4.865, "b": 5.847, "c": 7.996, "alpha": 78.23, "beta": 74.97, "gamma": 84.06}, "sites": [["Pb", "2i", 0.0645, 0.2917, 0.3203], ["Cu", "2i", 0.377, 0.809, 0.9945], ["As", "2i", 0.4231, 0.2007, 0.6853], ["O", "2i", 0.2249, 0.3727, 0.5604], ["O", "2i", 0.2354, 0.9664, 0.8088], ["O", "2i", 0.2702, 0.9059, 0.4368], ["O", "2i", 0.4907, 0.3672, 0.8213]], "relaxed_in": "r²SCAN", "before_relaxation": {"source": "a calculated one from the Materials Project", "space_group": "P-1", "cell": {"a": 4.941, "b": 5.939, "c": 8.111, "alpha": 78.38, "beta": 75.36, "gamma": 84.34}, "sites": [["Pb", "2i", 0.0632, 0.2897, 0.3232], ["Cu", "2i", 0.3732, 0.8085, 0.9944], ["As", "2i", 0.4236, 0.2009, 0.6875], ["O", "2i", 0.2246, 0.3743, 0.5623], ["O", "2i", 0.2311, 0.9668, 0.8106], ["O", "2i", 0.271, 0.9072, 0.4348], ["O", "2i", 0.4935, 0.3693, 0.8239]]}}, "values": {"formation_energy_eV_per_atom": -1.231, "energy_above_hull_meV_per_atom": 5, "cohesive_energy_eV_per_atom": 4.22, "band_gap_eV": 2.22, "gap_is_direct": false, "least_direct_gap_eV": 2.31, "density_g_per_cm3": 6.34, "volume_Å3_per_atom": 15.34, "magnetic_order": "none", "formation_energy_with_spin_orbit_eV_per_atom": -1.184, "band_gap_with_spin_orbit_eV": 2.03, "least_direct_gap_with_spin_orbit_eV": 2.12, "dimensions_of_bonding": 3, "is_polar": false, "nearest_neighbours_Å": {"As–O": 1.68, "Cu–O": 1.84, "Pb–O": 2.37}, "neighbours": {"Pb": "6 O at 2.37 to 2.94 Å [2 more O at 3.48 to 3.56 Å]", "Cu": "2 O at 1.84 Å (176° apart) and 1 Cu at 2.67 Å", "As": "4 O (1 at 1.68, 1 at 1.69 and 2 at 1.71 Å) [AsO₄ tetrahedron]", "O1 and O3": "1 As at 1.68 to 1.69 Å and 2 Pb at 2.37 to 2.50 Å", "O2 and O4": "1 As at 1.71 Å, 1 Cu at 1.84 Å (As–O–Cu 113 to 115°) and 1 Pb at 2.71 to 2.94 Å"}, "shortest_distances_of_other_pairs_Å": {"Pb–Cu": 3.29, "Pb–Pb": 3.97}, "lowest_mixture_of_other_formulas": [{"formula": "Pb3(AsO4)2", "space_group": "P2_1/c", "share_of_atoms": 0.531, "formation_energy_eV_per_atom": -1.453, "structure_is_from": "the Materials Project"}, {"formula": "Pb2Cu7(AsO4)6", "space_group": "P-1", "share_of_atoms": 0.398, "formation_energy_eV_per_atom": -1.171, "structure_is_from": "the Materials Project"}, {"formula": "Cu", "share_of_atoms": 0.071}], "energy_above_that_mixture_meV_per_atom": 5}, "notes_on_the_results": {"notes": ["Through its 6 O, Pb shares edges with 2 Pb, and corners with 6 As. Through its 4 O, As shares corners with 6 Pb. That count leaves out Cu.", "The relaxed crystal is itself among the listed phases, one from the Materials Project, and the Materials Project or the COD lists a sample in its space group.", "No moments survive from a start with parallel spins.", "The band gap is indirect, from a point near k = (−0.41, 0.38, 0.3) to the zone-boundary point k = (0.5, 0, 0). The least direct gap lies at the zone-boundary point k = (0.5, 0, 0). Here k is in the reciprocal axes of the conventional cell."]}, "run_times": {"relaxation_and_ground_state": ["r²SCAN single point, 2 runs (14 atoms): 12 s (60 k-points, spin-polarised) and 12 s (192 k-points) on 16 vCPUs (AMD EPYC).", "r²SCAN single point (14 atoms, 36 k-points): 10 s on 4 vCPUs (AMD EPYC).", "r²SCAN relaxation (14 atoms, 60 k-points, 6 steps): 12 s on 16 vCPUs (AMD EPYC).", "r²SCAN single point with band energies (14 atoms, 60 k-points, bands at 150 k-points): 11 s on 16 vCPUs (AMD EPYC).", "r²SCAN single point with band energies, 2 runs (14 atoms, 60 k-points): 23 s (bands at 15 k-points) and 24 s (bands at 22 k-points) on 4 vCPUs (Intel Xeon).", "r²SCAN+SOC single point with band energies, 2 runs (14 atoms, 36 k-points): 16 s (bands at 13 k-points) and 19 s (with a search for the band edges over many further k-points) on 16 vCPUs (AMD EPYC).", "Together these used 26 vCPU-minutes."]}}